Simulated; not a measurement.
{"formula": "Ti2Te3", "space_group": "R-3", "property": "surface energy and work function", "of": {"face": "(2 -1 -1 6)", "termination": "3 Te, with Ti at 0.34 Å beneath it as cut"}, "method": {"name": "r²SCAN+rVV10 on a slab", "program": "dft", "known_error": "In our r²SCAN tests on four faces of Fe and Ni, work functions were 0.25 to 1.0 eV too low, and Fe's mean surface energy matched measurement; other magnets' are untested."}, "notes": ["The surface stress is rough: in our test on one face of a metal, it went from 0.8 to 1.9 N/m with the mesh and the thickness.", "The moments are sizes, for each element's outermost atoms, however deep those lie. Each is within a sphere whose radius is about 0.4 of its atom's shortest bond, so a change in that bond at the face changes the value by that alone.", "The cut breaks 9.2 Ti–Te (2.77 to 2.83 Å) and 1.8 Ti–Ti (3.02 Å) bonds per nm², for the two new faces together.", "The slab is bare and stoichiometric. A learned potential (PET-OMat) chose its cut and starting positions, from which r²SCAN+rVV10 relaxed it. A reconstruction may have been missed, and no other thickness was tried.", "The values leave out spin–orbit coupling.", "The remaining notes are on the crystal's structure and ground state.", "r²SCAN+rVV10 can give a metal moments that are too large, or that the real one lacks, and can choose the wrong order."], "caution": "Some of these results are doubtful; see the notes after them.", "structure": {"cell": {"a": 6.793, "c": 18.864}, "sites": [["Ti", "3a", 0, 0, 0], ["Ti", "3b", 0, 0, 0.5], ["Ti", "6c", 0, 0, 0.1602], ["Te", "18f", 0.0033, 0.3446, 0.9202]], "relaxed_in": "r²SCAN+rVV10", "starting_structure": "a calculated one from the Materials Project", "slab": {"atoms": 50, "thickness_A": 11.5, "surface_cell": {"a": 10.05, "b": 11.77, "gamma": 113.0}}}, "values": {"surface_energy_J_per_m2": 0.63, "work_function_eV": 4.56, "tensile_surface_stress_averaged_over_directions_N_per_m": 0.5, "outer_atoms_move_out_from_slab_middle_A": {"Te": {"least": 0.03, "greatest": 0.2}}, "moment_within_spheres_of_topmost_atoms_μB": {"Ti": 0.72}, "their_moment_within_spheres_in_the_crystal_μB": {"Ti": 0.4}}, "ground_state": {"method": "r²SCAN+rVV10", "program": "dft", "energy_above_hull_meV_per_atom": 4, "magnetic_order": "ferromagnetic", "kind_of_order_is_decided_in_this_method": false}, "notes_on_the_results": {"notes": ["The slab was started in the crystal's magnetic order, and no other was tried, but the spins of some Ti atoms near a face turned over.", "The remaining notes are on the crystal's structure and ground state.", "The magnetic order is undecided, since the lowest states are too close to rank with confidence."]}, "run_times": {"this_property": ["The learned potential PET-OMat, first guess at the structure, which DFT may not use (10 atoms): 14 s on 4 vCPUs (AMD EPYC).", "The learned potential PET-OMat, screening and relaxations of candidate slabs, 4 runs (at most 96 atoms): from 48 s (1 face) to 9.6 min (14 faces) on 16 vCPUs (AMD EPYC), summing to 12 min.", "r²SCAN+rVV10 relaxation in a fixed cell, 4 runs (spin-polarised, cell with vacuum): from 54 s (20 atoms, 36 k-points, 6 steps) to 15 min (50 atoms, 16 k-points, 12 steps) on 16 vCPUs (AMD EPYC), summing to 29 min.", "r²SCAN+rVV10 single point, 8 runs (spin-polarised): from 37 s (20 atoms, 64 k-points, cell with vacuum) to 6.2 min (50 atoms, 30 k-points, cell with vacuum) on 16 vCPUs (AMD EPYC), summing to 25 min.", "Together these used 18 vCPU-hours.", "These runs were for 4 cuts of its faces together."]}}